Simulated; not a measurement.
{"formula": "CuSc2(P2O7)2", "space_group": "P2_1/c", "property": "electric field gradients and quadrupole couplings", "method": {"name": "r²SCAN+U (U = 3 eV on Cu)", "program": "dft", "known_error": "In our tests on 74 crystals, none a known magnet or with a U, 83 quadrupole couplings lay typically 10% from the measured ones, but small ones can be far off, and in four salts with nearly degenerate d orbitals Fe's Mössbauer splittings were mostly 1.6 to 3 times too large."}, "notes": ["The gradients are for atoms at rest. Vzz is the tensor's principal value of largest size. A coupling is the size of eQVzz/h, for the isotope's tabulated quadrupole moment Q (Stone, IAEA, INDC(NDS)-0833, 2021). A site's number counts its element's sites in the structure's order.", "The gradients are those of the magnetic state, whose order, uneven filling of the orbitals or slight distortion can give a site a gradient or an asymmetry that the structure's symmetry forbids. Where it makes a site's atoms differ, the largest is given. An NQR line leaves out the hyperfine field of that order, which would split it.", "The remaining notes are on the crystal's structure and ground state.", "In our tests on ten oxides and oxychlorides of divalent Cu, the gap in r²SCAN with a U missed measured ones by 0.4 eV on average, and was from 1.0 too narrow to 0.4 too wide.", "r²SCAN+U can choose the wrong magnetic order, or give one to a crystal that really has none."], "caution": "Some of these results are doubtful; see the notes after them.", "structure": {"cell": {"a": 6.744, "b": 5.381, "c": 17.134, "beta": 110.89}, "sites": [["Cu", "2a", 0, 0, 0], ["Sc", "4e", 0.2164, 0.2541, 0.8803], ["P", "4e", 0.1165, 0.246, 0.1664], ["P", "4e", 0.4439, 0.2375, 0.5942], ["O", "4e", 0.0065, 0.5334, 0.8798], ["O", "4e", 0.0327, 0.0031, 0.1164], ["O", "4e", 0.1296, 0.2164, 0.255], ["O", "4e", 0.2513, 0.2037, 0.0137], ["O", "4e", 0.3551, 0.2319, 0.6693], ["O", "4e", 0.3923, 0.5606, 0.3859], ["O", "4e", 0.4725, 0.019, 0.4109]], "relaxed_in": "r²SCAN+U (U = 3 eV on Cu)", "starting_structure": "a guess, made by putting other elements into another crystal's structure, and relaxing or resizing it with learned potentials"}, "values": {"sites": {"Cu": {"Vzz_1e21_V_per_m2": -11.6, "asymmetry": 0.06, "Vzz_axis": "at 88° to its shortest bond (to O)", "isotope": "63Cu", "quadrupole_coupling_size_MHz": 61.5, "highest_NQR_line_MHz": 30.8}, "Sc": {"Vzz_1e21_V_per_m2": -2.12, "asymmetry": 0.47, "isotope": "45Sc", "quadrupole_coupling_size_MHz": 11.3, "highest_NQR_line_MHz": 2.36}, "P1": {"Vzz_1e21_V_per_m2": 4.77, "asymmetry": 0.61}, "P2": {"Vzz_1e21_V_per_m2": 4.86, "asymmetry": 0.58}, "O1": {"Vzz_1e21_V_per_m2": 8.81, "asymmetry": 0.09, "isotope": "17O", "quadrupole_coupling_size_MHz": 5.45, "highest_NQR_line_MHz": 1.63}, "O2": {"Vzz_1e21_V_per_m2": 8.93, "asymmetry": 0.89, "isotope": "17O", "quadrupole_coupling_size_MHz": 5.53, "highest_NQR_line_MHz": 1.49}, "O3": {"Vzz_1e21_V_per_m2": 9.18, "asymmetry": 0.07, "isotope": "17O", "quadrupole_coupling_size_MHz": 5.68, "highest_NQR_line_MHz": 1.7}, "O4": {"Vzz_1e21_V_per_m2": 9.62, "asymmetry": 0.74, "isotope": "17O", "quadrupole_coupling_size_MHz": 5.95, "highest_NQR_line_MHz": 1.64}, "O5": {"Vzz_1e21_V_per_m2": 13.4, "asymmetry": 0.51, "isotope": "17O", "quadrupole_coupling_size_MHz": 8.27, "highest_NQR_line_MHz": 2.37}, "O6": {"Vzz_1e21_V_per_m2": 9.14, "asymmetry": 0.08, "isotope": "17O", "quadrupole_coupling_size_MHz": 5.66, "highest_NQR_line_MHz": 1.69}, "O7": {"Vzz_1e21_V_per_m2": 9.1, "asymmetry": 0.07, "isotope": "17O", "quadrupole_coupling_size_MHz": 5.63, "highest_NQR_line_MHz": 1.69}}}, "ground_state": {"method": "r²SCAN+U", "program": "dft", "energy_above_hull_meV_per_atom": 0, "magnetic_order": "ferromagnetic", "kind_of_order_is_decided_in_this_method": false}, "notes_on_the_results": {"notes": ["Among the atoms of Cu, Vzz lies along 2 different directions.", "By Löwdin's projections, Cu's d orbitals hold 9.25 electrons, and dxy + dx²−y² − (dxz + dyz)/2 − dz² is −0.66, with z along the axis of Vzz. These counts move charge from anions to cations, so they compare only between sites with like neighbours, and to about 0.03 electron. A positive imbalance makes Vzz more positive, but uneven p orbitals, which aren't counted, often outweigh it.", "Where the asymmetry is near 1, Vzz's sign and axis say little.", "The remaining notes are on the crystal's structure and ground state.", "The magnetic order is undecided, since the lowest states are too close to rank with confidence.", "The gap depends on the order: in r²SCAN+U and on the same k-points, another state, with opposed spins and no net moment, has a gap that is 0.05 eV wider.", "The electrons with a U may settle in several states, and this is the lowest that a search found in this cell."]}, "run_times": {"this_property": ["r²SCAN+U single point with electric field gradients (42 atoms, 72 k-points, spin-polarised): 2.0 min on 16 vCPUs (Intel Xeon).", "r²SCAN+U single point (42 atoms, 72 k-points, spin-polarised): 2.8 min on 16 vCPUs (Intel Xeon).", "Together these used 78 vCPU-minutes."]}}